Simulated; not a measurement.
{"formula": "Rh2PdAl3", "space_group": "P4/mmm", "property": "electric field gradients and quadrupole couplings", "method": {"name": "r²SCAN", "program": "our DFT code", "known_error": "In our tests on 74 crystals, 83 quadrupole couplings of various elements lay typically 10% from the measured ones, and within 25% four times in five, though small ones can be far off."}, "notes": ["The gradients are for atoms at rest. Vzz is the tensor's principal value of largest size. A coupling is the size of eQVzz/h, for the isotope's tabulated quadrupole moment Q (Stone, IAEA, INDC(NDS)-0833, 2021). A site's number counts its element's sites in the structure's order.", "The gradient at Pd is what is left of large parts that cancel. In our repeats of gradients over 0.3 × 10²¹ V/m² that passed our other checks, our DFT code's and VASP's sizes differed by over a quarter at 3 of 36 sites of Pd and 12 of 55 of Pt."], "caution": "Some of these results are doubtful; see the notes after them.", "structure": {"cell": {"a": 2.939, "c": 9.429}, "sites": [["Rh", "2g", 0, 0, 0.3372], ["Pd", "1a", 0, 0, 0], ["Al", "1d", 0.5, 0.5, 0.5], ["Al", "2h", 0.5, 0.5, 0.1751]], "relaxed_in": "r²SCAN", "starting_structure": "a calculated one from the Alexandria database"}, "values": {"sites": {"Rh": {"Vzz_1e21_V_per_m2": 2.31, "asymmetry": 0.0}, "Pd": {"Vzz_1e21_V_per_m2": 0.9, "asymmetry": 0.0, "isotope": "105Pd", "quadrupole_coupling_size_MHz": 14.4, "highest_NQR_line_MHz": 4.32}, "Al1": {"Vzz_1e21_V_per_m2": -0.19, "asymmetry": 0.0, "Vzz_axis": "along c", "isotope": "27Al", "quadrupole_coupling_size_MHz": 0.661, "highest_NQR_line_MHz": 0.198}, "Al2": {"Vzz_1e21_V_per_m2": -0.34, "asymmetry": 0.0, "Vzz_axis": "along c", "isotope": "27Al", "quadrupole_coupling_size_MHz": 1.2, "highest_NQR_line_MHz": 0.361}}}, "ground_state": {"method": "r²SCAN", "program": "our DFT code", "energy_above_hull_meV_per_atom": 31, "magnetic_order": "none"}, "notes_on_the_results": {"notes": ["By Löwdin's projections, Al1's p orbital along the axis of Vzz holds 0.73 electrons, and the two across it 0.72 each on average; Al2's p orbital along the axis of Vzz holds 0.77 electrons, and the two across it 0.73 each on average. These counts move charge from anions to cations, so they compare only between sites with like neighbours, and to about 0.03 electron. In our tests an imbalance of under 0.2 electron followed the gradient poorly.", "At Rh and Pd, a coarser mesh of k-points may change the gradient by up to a quarter, or by 0.04 × 10²¹ V/m² where it is small."]}, "run_times": {"this_property": ["Our DFT code, r²SCAN single point with electric field gradients (6 atoms, 4,704 k-points): 8 s on 16 vCPUs (AMD EPYC).", "Our DFT code, r²SCAN single point with electric field gradients (6 atoms, 2,250 k-points): 15 s on 4 vCPUs (AMD EPYC).", "Our DFT code, r²SCAN single point (6 atoms, 1,152 k-points): 12 s on 4 vCPUs (AMD EPYC).", "Together these used 3.9 vCPU-minutes."]}}